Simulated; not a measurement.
{"step": "Ru(C2H5)Cp(CO)* → Ru(C2H5)(Cp)* + CO*", "abbreviations": {"Cp": "cyclopentadienyl, C5H5"}, "face": "Ru(10-11)", "about": "Part of a network of reactions for the thermal atomic layer deposition of Ru on itself. The slab was cut from the crystal at rev-vdW-DF2's lattice (a = 2.711, c = 4.276 Å), and is 6.5 Å thick, with its lowest 50% of atoms held. In rev-vdW-DF2 its surface energy is 10% above that of the lowest face that was tried, (0001). In rev-vdW-DF2's tests of this slab with Cl, CO and an adatom, a finer k-mesh than the energies' moved an energy of adsorption by up to 0.02 eV (1.0%), a wider cell (where the site was the same) by 0.008 eV (0.4%), and more held layers by 0.09 eV (4.8%), where the percentages are of those energies' mean size.", "method": "Plane-wave PAW DFT in our DFT code. rev-vdW-DF2 made the structures and vibrations, from starts that learned potentials proposed, and r²SCAN+rVV10, optB88-vdW and RPBE are single points on those structures. optB88-vdW is close kin to rev-vdW-DF2, so their agreement shows little, and RPBE has no dispersion, so it binds large fragments too weakly. A star marks what is adsorbed. Each fragment is alone in its cell on a clean face, where a film that grows is crowded and rough. Energies are electronic, with no zero-point energy unless they say so. The slab is Ru96, with its lowest 48 atoms held, in a cell of 1.59 nm² by 25 Å, with a dipole correction. Its k-mesh is 2×2 shifted for structures and 2×2 shifted for energies, which are extrapolated from a Gaussian smearing of 0.2 eV. Each energy had a search for lower electronic states. rev-vdW-DF2's also tested for a magnet, and the other methods have spin only where it found one. Wavenumbers are with the slab held still, so by the reduced mass the stretch of a bond to one of its atoms is too low, by up to about half where that atom is much the lighter. Reactants and products are each at their lowest found, and apart, from runs that aren't among those timed here. Atoms count as bonded within 1.22 times the sum of their covalent radii plus 0.1 Å, and hollows of different stacking aren't told apart.", "search": "The learned potential PET-MAD began 18 scans and 40 guesses with the bonds half made, and refined the lowest, which it also tried at 24 other places. Another learned potential climbed from 32 copies of the lowest tops. A second search began from a low pose of Ru(C2H5)Cp(CO)* that DFT had relaxed, and DFT also tried pulling that apart. DFT tried 4 of the lowest paths, and a lower one may exist. Moves between sites and conformers are taken to be faster than the step. One calculator jumped between all these structures, which is the likely cause of any warning on its trajectory's energy.", "known_errors": ["Against 15 barriers of small molecules on Ru, Rh, Ir and NiAl, derived from measurements (three are those of functionals that match molecular beams, one of them RPBE), the mean absolute error was 0.41 eV (46% of the mean size) in rev-vdW-DF2, 0.50 (55%) in r²SCAN+rVV10, 0.35 (39%) in optB88-vdW and 0.16 (18%) in RPBE. On average rev-vdW-DF2 put the 7 from the gas 0.56 eV (77%) too low, the 5 splittings on the surface 0.29 eV (31%) too low and the 3 recombinations 0.28 eV (22%) too high. In rev-vdW-DF2, 29 differences between them of over 0.2 eV (0.87 on average) were 58% off, and 86% had the right sign. So rev-vdW-DF2 missed our pass mark (0.2 eV and 25%, with differences under 50% off and 85% right in sign). RPBE met it. Trends between faces are barely tested. No measured case had a halogen, a precursor or a large ligand, or was on Mo or a silicide.", "In all 26 whole reactions that were checked against tabulated enthalpies (of metal halides, carbonyls and RuO₄), all four methods put the way from the gaseous precursor to the film too far uphill, by a mean 1.6 to 1.9 eV a molecule (47% to 57% of the mean size). Their spread doesn't show this error, and how it's shared among the steps is unknown.", "A random 162 steps were searched again on PET-MAD alone, about three times as hard and from another seed. In rev-vdW-DF2 its top was over 0.1 eV lower (about 14% of a typical barrier) in 24, and that much higher in 11. Only 10 of the lower ones were converged saddles that lead to the products, and those were at most 0.5 eV lower.", "As a test of the program alone, VASP made r²SCAN+rVV10 single points on the same structures for 1099 steps of smaller fragments without spin. Its barriers differed from our DFT code's by a mean 0.004 eV (0.6% of their mean size), and by at most 0.03."], "outcome": "The top is a saddle that was converged on DFT's forces, with a negative curvature along its mode. DFT relaxations from its two sides gave the structures before and after it. Those could stop at 0.05 eV/Å, so either may be a shelf and no true minimum.", "top_above_the_reactants_eV": {"r²SCAN+rVV10": 0.93, "optB88-vdW": 0.74, "RPBE": 0.61}, "reaction_energy_eV": {"rev-vdW-DF2": 0.01, "r²SCAN+rVV10": 0.05, "optB88-vdW": 0.02, "RPBE": 0.17, "range": "0.16 eV, of values near zero (0.04 eV without RPBE)", "signs": "too near zero to tell"}, "rates": {"about": "By transition-state theory, at kT/h over the highest in free energy of the top and the two sides, with no tunnelling, diffusion or count of equivalent paths. Where two fragments meet, a constant is per site, and is to be multiplied by both coverages. The adsorbate's atoms vibrate harmonically on a rigid slab, with imaginary modes and those under 50 cm⁻¹ raised to that, which understates the entropy of what is loosely bound.", "°C": [200, 300, 400], "forward": {"rev-vdW-DF2_zero_point_change_to_the_top_eV": 0.02, "rev-vdW-DF2_prefactor_over_the_top_at_300_°C_per_s": "3.6e+12", "log10_rate_constant_per_s": {"rev-vdW-DF2": [3.3, 4.9, 6.0], "r²SCAN+rVV10": [2.4, 4.2, 5.4], "optB88-vdW": [4.5, 5.9, 6.8], "RPBE": [5.9, 7.1, 7.9], "range": [3.5, 2.9, 2.5], "range_without_RPBE": [2.1, 1.7, 1.4]}}, "backward": {"rev-vdW-DF2_zero_point_change_to_the_top_eV": 0.09, "rev-vdW-DF2_prefactor_over_the_top_at_300_°C_per_s": "1.6e+12", "log10_rate_constant_per_s": {"rev-vdW-DF2": [2.3, 4.0, 5.2], "r²SCAN+rVV10": [1.9, 3.6, 4.8], "optB88-vdW": [3.6, 5.0, 6.0], "RPBE": [6.7, 7.6, 8.3], "range": [4.8, 4.0, 3.5], "range_without_RPBE": [1.7, 1.4, 1.2]}}}, "in_rev-vdW-DF2": {"apart": {"Ru(C2H5)Cp(CO)*": "Ru to 4 Ru; C to 1 Ru (×5); C to 2 Ru; O to 1 Ru", "Ru(C2H5)(Cp)*": "Ru to 5 Ru; C to 1 Ru (×4)", "CO*": "C to 4 Ru"}, "along_the_path": {"before": {"eV_against_the_top_on_the_structures_mesh": -0.07, "parting_Ru1–C19_Å": 2.04, "bonded": "Ru to 4 Ru; C to 1 Ru (×2); H to 1 Ru"}, "top": {"eV_against_the_top_on_the_structures_mesh": 0.0, "parting_Ru1–C19_Å": 2.44, "bonded": "Ru to 4 Ru; C to 1 Ru (×2); H to 1 Ru"}, "after": {"eV_against_the_top_on_the_structures_mesh": -0.43, "parting_Ru1–C19_Å": 3.69, "bonded": "Ru to 4 Ru; C to 1 Ru; H to 1 Ru; C to 3 Ru"}}, "at_the_top": {"bonds_to_the_slab_Å": {"Ru1–Ru(s)": [2.67, 2.71, 2.79, 2.83], "C2–Ru(s)": [2.2], "H3–Ru(s)": [1.76], "C19–Ru(s)": [1.9]}, "own_bonds_Å": {"Ru1–C2": 2.18, "C2–H3": 1.27, "C2–C5": 1.52, "Ru1–C9": 2.25, "Ru1–C11": 2.27, "C9–C11": 1.42, "Ru1–C13": 2.26, "C11–C13": 1.44, "Ru1–C15": 2.23, "C13–C15": 1.43, "Ru1–C17": 2.23, "C9–C17": 1.43, "C15–C17": 1.43, "Ru1–C19": 2.44, "C19–O20": 1.18}, "bader_charge_e": -0.26, "bader_charges_e": {"Ru1": 0.46, "C2": -0.28, "C5": 0.03, "C9": -0.07, "C11": -0.1, "C13": -0.11, "C15": -0.09, "C17": -0.09, "C19": 0.72, "O20": -1.13}, "work_function_eV": {"clean": 5.2, "with_it": 4.44}, "d_band_centre_of_the_bonded_atoms_when_clean_eV": -1.38, "largest_move_of_a_slab_atom_Å": 0.18, "wavenumbers_cm-1": "147i 41 59 65 71 92 118 146 149 175 210 255 263 316 328 339 352 407 434 443 557 560 595 789 802 811 816 832 886 907 917 965 982 994 997 1035 1044 1050 1104 1221 1237 1339 1343 1347 1352 1398 1403 1418 1425 1608 1787 2913 2954 2971 2989 3072 3131 3136 3145 3165", "structure_Å": "Ru1 0.00 0.00 1.91; C2 -2.14 -0.05 2.29; H3 -3.06 0.13 1.43; H4 -2.34 0.92 2.77; C5 -2.71 -1.19 3.12; H6 -2.54 -2.18 2.65; H7 -2.26 -1.22 4.12; H8 -3.80 -1.07 3.26; C9 -0.03 0.91 3.97; H10 -0.94 1.27 4.44; C11 0.85 1.68 3.17; H12 0.75 2.74 2.94; C13 1.93 0.83 2.76; H14 2.81 1.13 2.19; C15 1.69 -0.48 3.29; H16 2.32 -1.35 3.15; C17 0.47 -0.43 4.05; H18 0.02 -1.27 4.57; C19 0.02 -2.44 1.72; O20 0.00 -3.07 2.72; Ru(s) 1.81 0.19 -0.25; Ru(s) 0.11 -1.92 -0.11; Ru(s) -0.18 1.94 0.04; Ru(s) -1.95 -0.21 0.11"}}, "notes": ["Whatever has over nine atoms other than H is in a wider cell than the rest. Each energy is taken against its own cell's clean slab."], "doubts": ["Some of these results are doubtful; see the notes after them."], "notes_on_the_results": {"doubts": ["Ru(C2H5)Cp(CO)* is 0.73 eV higher in rev-vdW-DF2 in the lowest pose found with no bond past the usual limit.", "Ru(C2H5)(Cp)* has a ring that lies on the slab, and holds its Ru by only one carbon, so it's well on the way to splitting."]}, "run_times": ["a search for a fragment's poses with the learned potential PET-MAD (116 atoms): 856 s on 16 vCPUs (AMD EPYC).", "a search for a step's saddles with the learned potential PET-MAD, 2 runs (116 atoms): 1,293 to 1,504 s each on 16 vCPUs (AMD EPYC).", "rev-vdW-DF2 search for a saddle and its ends in our DFT code, with the learned potential PET-MAD choosing the steps, 4 runs (116 atoms): 939 to 10,492 s each on 16 vCPUs (AMD EPYC, Intel Xeon).", "rev-vdW-DF2 relaxation of a slab in our DFT code (96 atoms): 107 s on 16 vCPUs (Intel Xeon).", "rev-vdW-DF2 single point on a slab in our DFT code, with a search for lower electronic states, 3 runs (96 to 116 atoms): 45 to 513 s each on 16 vCPUs (AMD EPYC, Intel Xeon).", "r²SCAN+rVV10 single point on a slab in our DFT code, with a search for lower electronic states, 2 runs (96 to 116 atoms): 322 to 422 s each on 16 vCPUs (AMD EPYC, Intel Xeon).", "optB88-vdW single point on a slab in our DFT code, with a search for lower electronic states, 2 runs (96 to 116 atoms): 58 to 72 s each on 16 vCPUs (AMD EPYC).", "RPBE single point on a slab in our DFT code, with a search for lower electronic states, 2 runs (96 to 116 atoms): 39 to 47 s each on 16 vCPUs (AMD EPYC).", "searches for saddles and their ends with a learned potential, and not DFT (116 atoms): 29 s on one shared H100.", "rev-vdW-DF2 force constants of an adsorbate by finite differences in our DFT code, 4 runs (116 atoms): 1,067 to 3,621 s each on 16 vCPUs (AMD EPYC, Intel Xeon)."]}